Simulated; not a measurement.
{"formula": "Cu3Ga3Te4Se2", "space_group": "C2", "property": "point defect", "of": {"defect": "Si on Ga's site", "site": ["Ga", "4c", 0.1246, 0.9961, 0.865]}, "method": {"name": "r²SCAN+rVV10 supercell at one k-point, searched from several starting structures in PBEsol, corrected for its size, and set against HSE06's band edges", "program": "VASP 6.6.1, with our DFT code for the band edges and the permittivity, and pydefect 0.10.1 for the correction", "known_error": "Twenty donors' levels were 0.15 eV from measured ones on average, but the seven deeper than 0.1 eV were 0.4 off and the worst 1.4; formation energies were 0.5 eV off for Schottky and Frenkel pairs, nearly all in halides, and a like calculation of neutral oxygen vacancies was 0.8 eV off."}, "notes": ["Charges from +1 to −1 were calculated, in a supercell of 96 atoms whose images lie 11.7 Å apart. There, at one mean-value k-point, away from Γ, VASP relaxed 13 defect structures with PBEsol, and then, with r²SCAN+rVV10, the best at each charge that the defect held. A relaxation stops, often at its first step in the second functional, once it is predicted to gain under 4 meV more in the first or 8 meV in the second, and that gain is counted. One that runs out of steps may have up to 50 meV left. The size correction (after Kumagai and Oba) uses a static permittivity of 12.6 to 13.5 by axis. Of three sites it is on the one that is lowest at a charge of +1, by 0.01 and 0.01 eV in PBEsol. Its other charges were started only there, and on another site its levels may differ.", "Only the nearest neighbours are listed, so longer bonds may be left out.", "The remaining notes are on the crystal's structure and ground state.", "r²SCAN+rVV10 puts Cu's and Ag's filled d levels too high, so such a compound's gap is typically 0.6 to 1.1 eV too narrow, and can close.", "With spin–orbit coupling a gap in r²SCAN+rVV10 is usually too narrow, so it needn't be nearer the real one than the gap without."], "caution": "The crystal's structure or ground state is in some doubt; see the notes after the results.", "structure": {"cell": {"a": 35.382, "b": 5.875, "c": 5.86, "beta": 99.27}, "sites": [["Cu", "4c", 0.0363, 0, 0.2854], ["Cu", "4c", 0.1253, 0.5145, 0.3844], ["Cu", "4c", 0.2057, 0.5201, 0.9399], ["Ga", "4c", 0.0385, 0.498, 0.7887], ["Ga", "4c", 0.1246, 0.9961, 0.865], ["Ga", "4c", 0.2066, 0.9907, 0.4686], ["Te", "4c", 0.0812, 0.2501, 0.5629], ["Te", "4c", 0.0811, 0.7529, 0.0913], ["Te", "4c", 0.1663, 0.2633, 0.1652], ["Te", "4c", 0.2499, 0.2538, 0.7637], ["Se", "2a", 0, 0.2501, 0], ["Se", "2b", 0, 0.7478, 0.5], ["Se", "4c", 0.1649, 0.7494, 0.6637]], "relaxed_in": "r²SCAN+rVV10", "starting_structure": "a calculated one from the Materials Project"}, "values": {"host_band_gap_eV": 1.31, "stable_charges": [1, 0], "transition_levels": [{"charges": "+1/0", "above_valence_band_eV": 1.18, "below_conduction_band_eV": 0.13}], "formation_energy_with_fermi_level_at_valence_band_top_eV": {"+1": 0.14, "0": 1.32, "-1": 2.64}, "formation_energy_with_fermi_level_in_mid_gap_eV": 0.79, "growth_for_these_energies": {"favours_the_defect": "most", "chemical_potentials_from_elements_at_0_K_eV": {"Si": -0.29, "Ga": -0.98}, "in_equilibrium_with": ["the phases into which the crystal would decompose, in its place", "solid CuGaSe₂ from the Materials Project", "solid CuGaTe₂ from the Materials Project", "solid Cu₄Si from our own calculations", "solid SiSe₂ (structure by analogy)", "solid Cu₃SiTe₄ from Alexandria"]}, "unpaired_electrons": {"+1": 0, "0": 1}}, "ground_state": {"method": "r²SCAN+rVV10", "program": "our DFT code", "energy_above_hull_meV_per_atom": 17, "magnetic_order": "none"}, "notes_on_the_results": {"notes": ["Aligned by the mean electrostatic potential, HSE06's valence-band top lies 0.45 eV below r²SCAN+rVV10's, and its conduction-band bottom 0.22 eV above r²SCAN+rVV10's, whose gap is 0.64 eV with the supercell's settings. These values leave out spin–orbit coupling, which narrows the ground state's gap by 0.13 eV. Unless it is said below, a deep level stays put while those edges move, so its depth changes by that edge's shift.", "No negative state was found to be stable in the gap (though the crossing (0/−1) lies only 0.01 eV inside the conduction band).", "At a charge of +1, it has 1 Se at 2.37 Å and 3 Te at 2.55 Å, where Ga had 1 Se at 2.46 Å and 3 Te at 2.62 Å. At a charge of 0, with one unpaired electron and 47% of the atoms' spin on one Si, one Se and one Te, it has 1 Se at 2.50 Å and 3 Te at 2.63 Å, where Ga had 1 Se at 2.46 Å and 3 Te at 2.62 Å.", "These energies put the crystal 17 meV per atom above its competing phases of other formulas, which is within the functional's error, so it is taken as level with them, which narrows the chemical potentials' range or fixes them.", "The remaining notes are on the crystal's structure and ground state.", "The ground state's band edges weren't searched for again with spin–orbit coupling, so its gap with that may be too wide."]}, "run_times": {"this_property": ["Our DFT code, r²SCAN single point (24 atoms, 20 k-points): 29 s on 4 vCPUs (AMD EPYC 9R45).", "Our DFT code, r²SCAN single point (24 atoms, 80 k-points): 26 s on 16 vCPUs (AMD EPYC).", "Our DFT code, r²SCAN single point with band energies, 3 runs (24 atoms): from 54 s (35 k-points, bands at 4 k-points) to 5.1 min (42 k-points, bands at 62 k-points) on 4 vCPUs (Intel Xeon), summing to 7.1 min.", "Our DFT code, HSE06 single point with band energies (24 atoms, 25 k-points, bands at 1 k-point): 7.7 min on 32 vCPUs (Intel Xeon).", "Our DFT code, r²SCAN DFPT Γ-point phonons, permittivity and Born charges with their ground state (24 atoms, 80 k-points, further k-points of its own for the field's response): 12 min on 16 vCPUs (AMD EPYC).", "pydefect, finite-size charge corrections, 13 runs: 2 to 3 s each on 4 vCPUs (Intel Xeon), summing to 34 s.", "Its runs, timed or not, include those on the perfect crystal, and any on an element, but not those behind its hull of competing phases."]}}